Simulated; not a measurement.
{"formula": "Sr9CaSi6", "space_group": "I4/m", "property": "relaxed structure and formation energy", "method": {"name": "r²SCAN", "program": "dft", "known_error": "On alloys and other crystals with few anions or none in our tests, it missed measured formation enthalpies by 0.05 eV per atom and volumes by 1.5% on average. Its competing phases and elements may have used any of our builds. Put on one zero, their energies agreed within 0.13 meV per atom in nine of ten, but about one magnetic run in fifty ended in another state."}, "notes": ["A learned potential took the relaxation's first steps, and DFT finished it. No distortion of lower symmetry was looked for, except any that an order of spins or orbitals brings, so the crystal may be unstable against one.", "The hull is built from a list of measured and predicted phases of these elements, in the same method. Most of those were relaxed by a learned potential and then loosely by DFT, which in a few left the potential's cell as it was.", "A label such as Sr1 counts that element's sites, in the structure's order.", "The formation energy is relative to fcc Sr (ferromagnetic in r²SCAN, unlike the real metal; the moments lower that metal by about 8 meV per Sr atom), fcc Ca and diamond Si.", "Our list of phases has no other structure of this formula, so none was compared.", "The relaxed crystal is itself among the listed phases, one from the Materials Project."], "caution": "Some of these results are doubtful; see the notes after them.", "values": {"formation_energy_eV_per_atom": -0.493, "energy_above_hull_meV_per_atom": 7, "cohesive_energy_eV_per_atom": 3.38, "band_gap_eV": 0.0, "states_at_fermi_level_per_eV_per_atom": 0.21, "unenhanced_sommerfeld_coefficient_mJ_per_K2_per_mol_of_atoms": 0.51, "density_g_per_cm3": 3.25, "volume_Å3_per_atom": 31.87, "magnetic_order": "none", "dimensions_of_bonding": 3, "is_polar": false, "nearest_neighbours_Å": {"Si–Si": 2.47, "Ca–Si": 3.23, "Sr–Si": 3.23}, "neighbours": {"Sr1": "6 Si (4 at 3.29 and 2 at 3.95 Å) and 8 Sr at 3.69 Å", "Sr2": "5 Si at 3.23 to 3.44 Å, 1 Ca at 3.65 Å and 7 Sr at 3.69 to 4.19 Å", "Ca": "4 Si at 3.23 Å and 8 Sr at 3.65 Å", "Si1": "9 Sr (4 at 3.41, 4 at 3.44 and 1 at 3.95 Å)", "Si2": "1 Si at 2.47 Å, 1 Ca at 3.23 Å and 7 Sr (2 at 3.23, 2 at 3.24 and 3 at 3.29 Å)"}, "lowest_mixture_of_other_formulas": [{"formula": "Sr2Si", "space_group": "Pnma", "share_of_atoms": 0.562, "formation_energy_eV_per_atom": -0.463, "structure_is_from": "the Materials Project"}, {"formula": "SrSi", "space_group": "Cmcm", "share_of_atoms": 0.25, "formation_energy_eV_per_atom": -0.547, "structure_is_from": "the Materials Project"}, {"formula": "SrCaSi", "space_group": "Pnma", "share_of_atoms": 0.188, "formation_energy_eV_per_atom": -0.547, "structure_is_from": "the Materials Project"}], "energy_above_that_mixture_meV_per_atom": 7}, "structure": {"cell": {"a": 8.023, "c": 15.843}, "sites": [["Sr", "2a", 0, 0, 0], ["Sr", "16i", 0.1795, 0.3158, 0.3611], ["Ca", "2b", 0, 0, 0.5], ["Si", "4e", 0, 0, 0.2492], ["Si", "8h", 0.1121, 0.3945, 0]], "relaxed_in": "r²SCAN", "before_relaxation": {"source": "a calculated one from the Materials Project", "space_group": "I4/m", "cell": {"a": 8.022, "c": 15.858}, "sites": [["Sr", "2a", 0, 0, 0], ["Sr", "16i", 0.1785, 0.3171, 0.3604], ["Ca", "2b", 0, 0, 0.5], ["Si", "4e", 0, 0, 0.2499], ["Si", "8h", 0.1125, 0.3941, 0]]}}, "notes_on_the_results": {"notes": ["The states at the Fermi level are averaged over about 0.1 eV. Its bands overlap so little that this average may be what gives it most of them, so they and the Sommerfeld coefficient are only rough.", "No moments survive from a start with parallel spins.", "It has no gap, as the valence and conduction bands overlap, by at least 0.17 eV."]}, "run_times": {"relaxation_and_ground_state": ["The learned potential PET-MAD, first guess at the structure, which DFT may not use (16 atoms): 14 s on 4 vCPUs (AMD EPYC).", "r²SCAN single point, 2 runs (16 atoms): 12 s (75 k-points, light settings) and 21 s (16 k-points, spin-polarised) on 4 vCPUs (AMD EPYC).", "r²SCAN single point, 2 runs (16 atoms): 6 s (75 k-points, spin-polarised, light settings) and 10 s (200 k-points) on 16 vCPUs (AMD EPYC).", "r²SCAN relaxation (16 atoms, 75 k-points, 4 steps): 10 s on 16 vCPUs (AMD EPYC).", "r²SCAN single point with band energies, 3 runs (16 atoms, 5×5×5 k-mesh): from 7 s (bands at 9 k-points) to 15 s (bands at 80 k-points) on 16 vCPUs (AMD EPYC), summing to 30 s.", "Together these used 18 vCPU-minutes."]}}